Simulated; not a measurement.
{"formula": "Y2PdAl6", "space_group": "P-3m1", "property": "electric field gradients and quadrupole couplings", "method": {"name": "r²SCAN", "program": "our DFT code", "known_error": "In our tests on 74 crystals, 83 quadrupole couplings of various elements lay typically 10% from the measured ones, and within 25% four times in five, though small ones can be far off."}, "notes": ["The gradients are for atoms at rest. Vzz is the tensor's principal value of largest size. A coupling is the size of eQVzz/h, for the isotope's tabulated quadrupole moment Q (Stone, IAEA, INDC(NDS)-0833, 2021).", "The gradient at Pd is what is left of large parts that cancel. In our repeats of gradients over 0.3 × 10²¹ V/m² that passed our other checks, our DFT code's and VASP's sizes differed by over a quarter at 3 of 36 sites of Pd and 12 of 55 of Pt."], "caution": "Some of these results are doubtful; see the notes after them.", "values": {"sites": {"Y": {"Vzz_1e21_V_per_m2": 5.05, "asymmetry": 0.0}, "Pd": {"Vzz_1e21_V_per_m2": 1.47, "asymmetry": 0.0, "isotope": "105Pd", "quadrupole_coupling_size_MHz": 23.5, "highest_NQR_line_MHz": 7.06}, "Al": {"Vzz_1e21_V_per_m2": 1.16, "asymmetry": 0.77, "Vzz_axis": "at 39° to its shortest bond (to Pd)", "isotope": "27Al", "quadrupole_coupling_size_MHz": 4.1, "highest_NQR_line_MHz": 1.13}}}, "structure": {"cell": {"a": 5.787, "c": 5.882}, "sites": [["Y", "2d", "1/3", "2/3", 0.1363], ["Pd", "1a", 0, 0, 0], ["Al", "6i", 0.1724, 0.8276, 0.6779]], "relaxed_in": "r²SCAN", "starting_structure": "a calculated one from the Alexandria database"}, "ground_state": {"method": "r²SCAN", "program": "our DFT code", "energy_above_hull_meV_per_atom": 69, "magnetic_order": "none"}, "notes_on_the_results": {"notes": ["By Löwdin's projections, Al's p orbital along the axis of Vzz holds 0.68 electrons, and the two across it 0.78 each on average. These counts move charge from anions to cations, so they compare only between sites with like neighbours, and to about 0.03 electron. In our tests an imbalance of under 0.2 electron followed the gradient poorly.", "At Y and Pd, a coarser mesh of k-points may change the gradient by up to a quarter, or by 0.04 × 10²¹ V/m² where it is small."]}, "run_times": {"this_property": ["Our DFT code, r²SCAN single point with electric field gradients, 2 runs (9 atoms): 7 s (11×11×11 k-mesh) and 8 s (2,688 k-points) on 16 vCPUs (AMD EPYC).", "Our DFT code, r²SCAN single point (9 atoms, 675 k-points): 15 s on 4 vCPUs (AMD EPYC).", "Together these used 5.0 vCPU-minutes."]}}